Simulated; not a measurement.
{"series": "on AlN(10-10), with one NH₂ on each top Al and one H on each top N: first AlMe₂Cl monomer binds at N–H and loses Me as CH₄; and in this step the radical NH₂ replaces the grafted group's L, which leaves as a radical", "what_changes": "which ligand L reacts", "about": "These values are gathered from the members' own records, and the series may have further members that aren't given here. A pair of members is compared in the methods that have both. The methods disagree on it if two put it in opposite orders, each by more than any stated margin, and it's otherwise too close to tell if one is within that margin. Signs are counted likewise. A percentage is null where the mean size is within the margin. Agreement between methods doesn't show that they're right.", "quantities": [{"quantity": "the barrier from the lowest earlier minimum on the surface to the saddle, in eV"}, {"quantity": "the largest rise on the whole way from the reactants to the products, any desorption included, in eV"}, {"quantity": "the saddle's energy from the gas, in eV", "methods_and_checks": ["Plane-wave PAW DFT on slabs in VASP 6.6.1, with no zero-point terms. A learned potential proposed the structures, r²SCAN+rVV10 converged them, and any other method is a single point on those. This sort of step hasn't been checked against measurements. Where 17 of our saddles' energies from the gas were set against experiments, mostly for small molecules on silicon and metals, r²SCAN+rVV10 was off by 0.38 eV on average (70% of their mean size), and too low in 16. On the same structures the error was 0.30 eV (55%) in rev-vdW-DF2, 0.28 eV (51%) in RPBE. These checks, and any counts of repeated searches, are from calculations in our DFT code, another code. On our DFT code's structures for 81 cases, VASP's barriers and energies differed from that code's by a mean 0.016 eV in r²SCAN+rVV10 (1.4% of their mean size), by 0.009 eV or less in HSE06-D3(BJ) and RPBE (under 1%), and by 0.031 eV in rev-vdW-DF2 (3%). In the 38 quickest of 64 cases that were repeated whole, r²SCAN+rVV10's values differed by a median 0.013 eV (1%). But three of those searches ended with another path or site, and had values up to fourfold, or 1.5 eV, apart. RPBE has no dispersion term, so can put a state that dispersion binds, as it does a large adsorbed molecule, far too high. The methods' agreement is therefore also counted without it."], "agreement": {"margin": 0.03, "all methods but RPBE": {"on_each_pair's_order": {"agree": 1, "disagree": 0}}, "all methods": {"on_each_pair's_order": {"agree": 1, "disagree": 0}}, "HSE06-D3(BJ) against r²SCAN+rVV10": {"on_each_pair's_order": {"agree": 1, "disagree": 0}, "mean_difference": 0.12, "mean_absolute_difference_as_percent_of_the_mean_size": 22.6}, "rev-vdW-DF2 against r²SCAN+rVV10": {"on_each_pair's_order": {"agree": 1, "disagree": 0}, "mean_difference": -0.195, "mean_absolute_difference_as_percent_of_the_mean_size": 36.8}, "RPBE against r²SCAN+rVV10": {"on_each_pair's_order": {"agree": 1, "disagree": 0}, "mean_difference": 0.335, "mean_absolute_difference_as_percent_of_the_mean_size": 63.2}}}, {"quantity": "the adsorption energy, in eV"}, {"quantity": "the reaction energy, in eV", "methods_and_checks": ["Plane-wave PAW DFT on slabs in VASP 6.6.1, with no zero-point terms. A learned potential proposed the structures, r²SCAN+rVV10 converged them, and any other method is a single point on those. This sort of step hasn't been checked against measurements. Where 17 of our saddles' energies from the gas were set against experiments, mostly for small molecules on silicon and metals, r²SCAN+rVV10 was off by 0.38 eV on average (70% of their mean size), and too low in 16. On the same structures the error was 0.30 eV (55%) in rev-vdW-DF2, 0.28 eV (51%) in RPBE. These checks, and any counts of repeated searches, are from calculations in our DFT code, another code. On our DFT code's structures for 81 cases, VASP's barriers and energies differed from that code's by a mean 0.016 eV in r²SCAN+rVV10 (1.4% of their mean size), by 0.009 eV or less in HSE06-D3(BJ) and RPBE (under 1%), and by 0.031 eV in rev-vdW-DF2 (3%). In the 38 quickest of 64 cases that were repeated whole, r²SCAN+rVV10's values differed by a median 0.013 eV (1%). But three of those searches ended with another path or site, and had values up to fourfold, or 1.5 eV, apart. RPBE has no dispersion term, so can put a state that dispersion binds, as it does a large adsorbed molecule, far too high. The methods' agreement is therefore also counted without it."], "agreement": {"margin": 0.03, "all methods but RPBE": {"on_each_pair's_order": {"agree": 1, "disagree": 0}}, "all methods": {"on_each_pair's_order": {"agree": 1, "disagree": 0}}, "HSE06-D3(BJ) against r²SCAN+rVV10": {"on_each_pair's_order": {"agree": 1, "disagree": 0}, "mean_difference": 0.035, "mean_absolute_difference_as_percent_of_the_mean_size": 6.3}, "rev-vdW-DF2 against r²SCAN+rVV10": {"on_each_pair's_order": {"agree": 1, "disagree": 0}, "mean_difference": -0.04, "mean_absolute_difference_as_percent_of_the_mean_size": 9.8}, "RPBE against r²SCAN+rVV10": {"on_each_pair's_order": {"agree": 1, "disagree": 0}, "mean_difference": 0.015, "mean_absolute_difference_as_percent_of_the_mean_size": 7.3}}}]}